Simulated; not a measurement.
{"formula": "RuSbPo", "space_group": "P2_1/c", "property": "orbital make-up of the electronic states", "method": {"name": "r²SCAN, with Löwdin's projections of the states", "program": "our DFT code", "known_error": "In our tests on 61 crystals, our DFT code and VASP agreed within 0.05 eV on a centre and 1 point on a share nine times in ten, but another choice of orbitals often changes a share by 10 to 60% of itself, and typically moves a centre by 0.1 eV, or by 0.3 for an early metal's d and 0.7 for a metal's p."}, "notes": ["Our DFT code projects the states on free atoms' orbitals, made orthogonal by Löwdin's method, and our own script averages over energy, so counts and shares are approximate.", "A shell's centre is the mean energy of the middle 80% of its filled states, over all its element's atoms, and its marks are the means around their 10% and 90% points. Its count includes its share of the bonds, so a formally empty shell has one too.", "Energies are from the valence-band top, and states are counted down to −12 eV, or −17 for Sb 5s, Sb 5p and Po 6p. A shell may have gaps between its marks, so its centre is a mean and needn't be a level. Weight in a distant band can pull a mark far out, and the centre too.", "The shares of the highest filled and the lowest empty state are means over any states that are degenerate with them. Those within 0.3 eV can differ, since a flatter band nearby can outweigh that state.", "The rest of the states lies in shells that aren't named, such as most elements' outer s, or in no orbital, as between the atoms. Most metals' empty p shells aren't projected on, so their neighbours' counts and shares take in part of that weight.", "These states are calculated without spin–orbit coupling, which would split Po 6p and Sb 5p.", "The remaining notes are on the crystal's structure and ground state.", "Nearly all the compounds of Po from which the hull is built are copies of like elements' compounds, so a missing competing phase is likelier than usual.", "Without spin–orbit coupling, the gap in r²SCAN of a compound of Pb, Bi or Po can be far wider than the real one, as it is in PbTe and Bi₂Te₃."], "values": {"filled_shells": {"Ru 4d": {"electrons_per_atom": 7.5, "centre_eV": -2.15, "lower_mark_eV": -4.4, "upper_mark_eV": -0.8}, "Sb 5s": {"electrons_per_atom": 1.7, "centre_eV": -9.4, "lower_mark_eV": -10.4, "upper_mark_eV": -5.7}, "Sb 5p": {"electrons_per_atom": 3.2, "centre_eV": -3.09, "lower_mark_eV": -6.1, "upper_mark_eV": -0.9}, "Po 6p": {"electrons_per_atom": 3.9, "centre_eV": -3.62, "lower_mark_eV": -6.1, "upper_mark_eV": -1.1}}, "shares_within_0.3_eV_of_the_valence_band_top_percent": {"Ru 4d": 51, "Sb 5p": 24, "Po 6p": 17, "Sb 5s": 1, "the rest": 7}, "shares_within_0.3_eV_of_the_conduction_band_bottom_percent": {"Ru 4d": 58, "Po 6p": 24, "Sb 5p": 10, "Sb 5s": 4, "the rest": 5}, "shares_of_the_highest_filled_state_percent": {"Ru 4d": 49, "Sb 5p": 24, "Po 6p": 19, "the rest": 8}, "shares_of_the_lowest_empty_state_percent": {"Ru 4d": 56, "Po 6p": 33, "Sb 5p": 8, "the rest": 3}}, "structure": {"cell": {"a": 6.796, "b": 6.696, "c": 6.86, "beta": 114.81}, "sites": [["Ru", "4e", 0.2323, 0.008, 0.2093], ["Sb", "4e", 0.363, 0.1426, 0.6143], ["Po", "4e", 0.1547, 0.6349, 0.3179]], "relaxed_in": "r²SCAN", "starting_structure": "a guess, made by putting other elements into another crystal's structure, with its cell estimated from like compounds, by learned potentials and a fit to DFT's volumes"}, "ground_state": {"method": "r²SCAN", "program": "our DFT code", "energy_above_hull_meV_per_atom": 16, "magnetic_order": "none"}, "run_times": {"this_property": ["Our DFT code, r²SCAN single point with density of states (12 atoms, 5×5×5 k-mesh, 9×9×9 k-mesh for the density of states): 71 s on 16 vCPUs (Intel Xeon)."]}}